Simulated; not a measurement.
{"formula": "K6HgF8", "space_group": "R-3", "property": "refractive index and optical absorption", "method": {"name": "r²SCAN by independent particles, moved to HSE06's gap, without excitons, local fields, phonons or spin–orbit coupling", "program": "dft", "known_error": "In our tests on 54 crystals with direct gaps over 1.2 eV, it missed the refractive index measured below the gap by 3% on average, while Abbe numbers were about a quarter too high, and absorption near the edge was often only half the measured."}, "notes": ["If p, d or f levels of Hg form a band edge, spin–orbit coupling mixes them, which can brighten a weak or forbidden transition, though not one that parity forbids, and can shrink the spread between polarisations.", "The onsets rest on HSE06's gap, which is too narrow in such halides, and leave out excitons, which lower a real edge and so take back part of that error. In our tests on five, that gap lay from 1.5 eV under the measured edge of absorption to 0.3 above it.", "The remaining notes are on the crystal's structure and ground state.", "The gap of a halide in r²SCAN is typically 25 to 35% too narrow, by our tests."], "caution": "Some of these results are doubtful; see the notes after them.", "values": {"refractive_index_at_long_wavelengths": 1.46, "electronic_permittivity": 2.13, "refractive_index_at_589_nm": 1.47, "birefringence_at_long_wavelengths": 0.003, "birefringence_at_589_nm": 0.003, "abbe_number": 65, "onset_of_direct_absorption_at_1_per_μm_eV": 5.69, "onset_above_band_gap_eV": 0.33, "onset_of_direct_absorption_at_10_per_μm_eV": 6.87, "direct_absorption_at_589_nm_per_μm": 0, "efficiency_of_an_ideal_solar_cell_0.5_μm_thick_by_direct_absorption_percent": 0.0}, "structure": {"cell": {"a": 7.698, "c": 15.709}, "sites": [["K", "18f", 0.0182, 0.4072, 0.9174], ["Hg", "3a", 0, 0, 0], ["F", "6c", 0, 0, 0.3395], ["F", "18f", 0.01, 0.2522, 0.0846]], "relaxed_in": "r²SCAN", "starting_structure": "a calculated one from the Alexandria database"}, "ground_state": {"method": "r²SCAN", "program": "dft", "energy_above_hull_meV_per_atom": 36, "magnetic_order": "none"}, "notes_on_the_results": {"notes": ["Every transition is moved up by 1.34 eV, which makes the least direct gap 5.40 eV, as in HSE06. The band gap in HSE06 is 5.36 eV, and without phonons nothing is absorbed between the two.", "The transition across r²SCAN's least direct gap, at Γ, is forbidden or nearly so: its Kane energy 2|p|²/m is under 0.01 eV. The first transition at that point whose mean Kane energy is 1 eV or more lies 2.13 eV higher.", "Some polarisation reaches 1 per μm at 5.68 eV, and at 5.84 eV all of them do, a spread of 0.16 eV. By axis, it is first reached at 5.68 eV across c and 5.84 eV along c.", "Up to 12 eV, the mean ε₂, smoothed by 0.1 eV, has 6 peaks, of which the lowest in energy and the most prominent are 0.25 at 6.1 eV, 1.4 at 7.2 eV, 2.5 at 7.9 eV and 1.2 at 10.7 eV.", "Spin–orbit coupling, which is left out, narrows the least direct gap by 0.10 eV, and may move the onsets by as much."]}, "run_times": {"this_property": ["HSE06 single point with band energies (15 atoms, 3×3×3 k-mesh, bands at 3 k-points): 31 s on 16 vCPUs (Intel Xeon).", "r²SCAN single point with independent-particle optics (15 atoms, 4×4×4 k-mesh, 119 bands, k·p interpolation between the k-points): 34 s on 4 vCPUs (Intel Xeon).", "r²SCAN single point with independent-particle optics (15 atoms, 4×4×4 k-mesh, 1 k-point for the optics, 30 empty bands): 13 s on 4 vCPUs (Intel Xeon).", "Together these used 11 vCPU-minutes."]}}